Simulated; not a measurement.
{"formula": "Sc5Ni4Rh", "space_group": "P4/mmm", "property": "optical response and colour of a metal", "method": {"name": "r²SCAN", "program": "dft", "known_error": "In our tests on 21 metals, its reflectance near 633 nm missed the measured one by 4 percentage points in the median, but by 19 to 28 in copper, TiN and AuAl₂, and in an earlier test by 38 in VN."}, "notes": ["The spectrum is that of independent particles, without local fields or spin–orbit coupling. The free electrons' damping isn't calculated, but taken as 0.1 eV. The transitions between bands are smeared by 0.1 eV, and their lifetimes, which would smooth peaks and dips, are left out.", "A reflectance is a flat surface's at normal incidence, and the colour is that of its mirror reflection in daylight. They and ε are means over polarisations. The film is free-standing and has that mean ε, and the sunlight is AM1.5G. The sphere is far smaller than the wavelength, and a value for a range is a mean over photon energy. The dip is the lowest clear local minimum from 390 to 750 nm, and its place is only rough.", "The lowest plasmon is taken as the first energy at which ε₁ rises through zero with an ε₂ under 2, or under 5 if that zero is sharp. The strongest peak of energy loss can lie far higher. Over 8 eV ε₁ often grazes zero, so the plasmon can be many eV wide, and another zero could have counted. Its energy hasn't been tested against measurement."], "structure": {"cell": {"a": 3.157, "c": 15.833}, "sites": [["Sc", "1a", 0, 0, 0], ["Sc", "2g", 0, 0, 0.1983], ["Sc", "2g", 0, 0, 0.3966], ["Ni", "2h", 0.5, 0.5, 0.0994], ["Ni", "2h", 0.5, 0.5, 0.2976], ["Rh", "1d", 0.5, 0.5, 0.5]], "relaxed_in": "r²SCAN", "starting_structure": "a calculated one from the Alexandria database"}, "values": {"unscreened_plasma_energy_of_free_electrons_eV": 5.5, "least_unscreened_plasma_energy_over_polarisations_eV": 5.38, "polarisation_of_plasmon_and_onset": "none, as they are those of the mean ε", "lowest_plasmon_eV": 13.0, "interband_onset_eV": null, "reflectance_percent": {"450 nm": 35, "550 nm": 33, "633 nm": 44, "650 nm": 47}, "permittivity_at_633_nm": {"ε1": -2.1, "ε2": 7.2}, "dip_in_reflectance": {"wavelength_nm": 510, "reflectance_percent": 31}, "interband_ε2": {"0.5 eV": 41, "0.75 eV": 32, "1 eV": 18, "1.25 eV": 11, "1.5 eV": 9.0, "2 eV": 6.8, "3 eV": 11, "5 eV": 12}, "plasmonic_quality_−ε1/ε2_at_633_nm": 0.29, "colour_CIELAB": {"L*": 66, "a*": 9, "b*": 1, "C*": 9}, "sunlight_absorbed_by_an_opaque_piece_percent": 41, "daylight_through_a_10_nm_film_percent": 50, "width_of_hyperbolic_range_eV": 0.0, "absorption_of_a_small_sphere_in_water_um2_per_um3": {"400 to 700 nm": 21, "700 to 1350 nm": 7.9}, "mean_interband_ε2_from_800_to_2500_nm": 21}, "ground_state": {"method": "r²SCAN", "program": "dft", "energy_above_hull_meV_per_atom": 3, "magnetic_order": "none"}, "notes_on_the_results": {"notes": ["The free electrons' plasma energy is 5.50 eV (5.6 across c and 5.4 along c). The mean ε₁ first rises through zero at 2.12 eV, but with an ε₂ of 7.1 that is too damped to count as a plasmon. The lowest zero that is sharp, or has little loss, is the plasmon at 13.00 eV.", "Up to 8 eV, the mean ε₂ of the transitions between bands has local peaks of 15 at 3.7 eV and 4.4 at 7.2 eV. It is already over 1 at 0.3 eV, the lowest energy that is looked at, so no onset is given. A clear window, in which it stays under 1 just above the plasmon, is looked for only where the plasmon lies under 5 eV.", "Between 0.5 and 5 eV, a small sphere of it in water absorbs with its most prominent peak at 1.95 eV, where its cross-section for each volume is 28 μm² per μm³ and ε is −2.1 + 6.8i. By 5 eV that cross-section has risen further, to 45. The sphere's plasmon needs ε₁ near −3.5 and a small ε₂.", "From 4.45 eV to 4.59 eV, ε₁ is negative for one polarisation and positive for another, and that is the widest of several such stretches. But to count as hyperbolic it has to be larger in size than ε₂ in both, and no such range is 0.05 eV wide. Within that stretch it comes nearest at 4.51 eV, where ε is −0.56 + 13i across c and 0.46 + 13i along c."]}, "run_times": {"this_property": ["r²SCAN single point with independent-particle optics (10 atoms, 392 k-points, 175 bands, k·p interpolation between the k-points): 2.8 min on 4 vCPUs (AMD EPYC)."]}}